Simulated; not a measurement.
{"formula": "Rb2Mo3As3", "space_group": "P-6m2", "property": "optical response and colour of a metal", "method": {"name": "r²SCAN+rVV10", "program": "dft", "known_error": "In our tests on 21 metals, its reflectance near 633 nm missed the measured one by 4 percentage points in the median, but by 19 to 28 in copper, TiN and AuAl₂, and in an earlier test by 38 in VN."}, "notes": ["The spectrum is that of independent particles, without local fields or spin–orbit coupling. The free electrons' damping isn't calculated, but taken as 0.1 eV. The transitions between bands are smeared by 0.1 eV, and their lifetimes, which would smooth peaks and dips, are left out.", "A reflectance is a flat surface's at normal incidence, and the colour is that of its mirror reflection in daylight. They and ε are means over polarisations. The film is free-standing and has that mean ε, and the sunlight is AM1.5G. The sphere is far smaller than the wavelength, and a value for a range is a mean over photon energy.", "The lowest plasmon is taken as the first energy at which ε₁ rises through zero with an ε₂ under 2, or under 5 if that zero is sharp. The strongest peak of energy loss can lie far higher."], "caution": "Some of these results are doubtful; see the notes after them.", "values": {"unscreened_plasma_energy_of_free_electrons_eV": 1.56, "least_unscreened_plasma_energy_over_polarisations_eV": 0.62, "polarisation_of_plasmon_and_onset": "along c", "lowest_plasmon_eV": 0.63, "interband_onset_eV": null, "width_of_clear_window_above_plasmon_eV": 0.0, "reflectance_percent": {"450 nm": 43, "550 nm": 45, "633 nm": 40, "650 nm": 38}, "permittivity_at_633_nm": {"ε1": 17, "ε2": 9.0}, "interband_ε2": {"0.5 eV": 7.0, "0.75 eV": 2.0, "1 eV": 2.8, "1.25 eV": 6.1, "1.5 eV": 7.0, "2 eV": 11, "3 eV": 8.6, "5 eV": 9.2}, "colour_CIELAB": {"L*": 72, "a*": -1, "b*": 1, "C*": 2}, "sunlight_absorbed_by_an_opaque_piece_percent": 62, "daylight_through_a_10_nm_film_percent": 25, "width_of_hyperbolic_range_eV": 0.0, "absorption_of_a_small_sphere_in_water_um2_per_um3": {"400 to 700 nm": 10, "700 to 1350 nm": 2.8}, "mean_interband_ε2_from_800_to_2500_nm": 4.5}, "structure": {"cell": {"a": 10.403, "c": 4.432}, "sites": [["Rb", "1a", 0, 0, 0], ["Rb", "3k", 0.2053, 0.7947, 0.5], ["Mo", "3j", 0.7577, 0.2423, 0], ["Mo", "3k", 0.5804, 0.4196, 0.5], ["As", "3j", 0.4988, 0.5012, 0], ["As", "3k", 0.8362, 0.1638, 0.5]], "relaxed_in": "r²SCAN+rVV10", "starting_structure": "a calculated one from the Open Quantum Materials Database"}, "ground_state": {"method": "r²SCAN+rVV10", "program": "dft", "energy_above_hull_meV_per_atom": 0, "magnetic_order": "none"}, "notes_on_the_results": {"notes": ["The free electrons' plasma energy is 1.56 eV (0.6 across c and 2.6 along c). The plasmon is given for light polarised along c, where the crystal conducts best. With the transitions between bands, the lowest plasmon lies at 0.63 eV, where that polarisation's ε₁ rises through zero and ε₂, with the free electrons' part, is 3.9. With such a loss a zero counts only if its width is under a fifth of its energy, and this one's width is 0.12 eV, which depends on the assumed damping. By axis, the lowest plasmons are: none under 8 eV across c and 0.63 eV along c.", "Up to 8 eV, the mean ε₂ of the transitions between bands has local peaks of 19 at 2.3 eV and 12 at 4.3 eV. For light polarised along c, the ε₂ of the transitions between bands is already over 1 at 0.3 eV, the lowest energy that is looked at, so no onset is given. It is over 1 at the plasmon, so no clear window, in which it would stay under 1, opens there.", "At 633 nm, by axis, ε is 14 + 5.9i across c and 23 + 15i along c. Depending on the polarisation, it reflects 36% across c and 48% along c, a contrast of 12 points.", "Between 0.5 and 5 eV, a small sphere of it in water absorbs with its most prominent peak at 3.72 eV, where its cross-section for each volume is 34 μm² per μm³ and ε is −2.3 + 5.9i for the polarisation that absorbs most. By 5 eV that cross-section has risen further, to 53. The sphere's plasmon needs ε₁ near −3.5 and a small ε₂.", "From 2.48 eV to 3.89 eV, ε₁ is negative for one polarisation and positive for another, and that is the widest of several such stretches. But to count as hyperbolic it has to be larger in size than ε₂ in both, and no such range is 0.05 eV wide. Within that stretch it comes nearest at 2.84 eV, where ε is 7.7 + 7.6i across c and −8.6 + 15i along c.", "Its free electrons move almost only along one direction. Such a metal often opens a gap by a Peierls distortion, which needs a larger cell or less symmetry than the relaxation allows."]}, "run_times": {"this_property": ["r²SCAN+rVV10 single point with independent-particle optics (16 atoms, 250 k-points, 144 empty bands): 2.3 h on 16 vCPUs (AMD EPYC)."]}}